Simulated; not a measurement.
{"formula": "La3Co2Zn4", "space_group": "C2/m", "property": "magnetic ordering temperature, exchange couplings and magnons", "method": {"name": "r²SCAN linear response, with a classical Monte Carlo", "program": "The DFT code and UppASD 6.0.2"}, "notes": ["These values belong to the calculated collinear order, which may well not be the real one, and another order would have others.", "The spins are turned slightly, with all the electrons free to relax, and the energy is mapped on E = −Σ J e·e over pairs of unit vectors, so a positive J favours parallel spins.", "The Curie–Weiss temperature is much rougher than an ordering temperature, and can have the wrong sign where couplings compete.", "A coupling's neighbours are the number of such pairs that an atom of its first site has, on average.", "An element's sites are numbered as they come in the structure.", "The remaining notes are on the crystal's structure and ground state.", "r²SCAN puts the magnetic metals Cr, Fe and Co too low in energy beside many of their compounds, so one that has been made can seem unstable, most of all where that element is among its competing phases.", "r²SCAN can give a metal moments that are too large, or that the real one lacks, and can choose the wrong order."], "caution": "Some of these results are doubtful; see the notes after them.", "structure": {"cell": {"a": 10.975, "b": 4.429, "c": 8.461, "beta": 106.26}, "sites": [["La", "2a", 0, 0, 0], ["La", "4i", 0.3301, 0, 0.3446], ["Co", "4i", 0.3944, 0, 0.7247], ["Zn", "4i", 0.0532, 0, 0.3805], ["Zn", "4i", 0.2826, 0, 0.9421]], "relaxed_in": "r²SCAN", "starting_structure": "a calculated one from the Alexandria database"}, "values": {"neel_temperature_K": 311, "mean_field_temperature_K": 375, "curie_weiss_temperature_K": 2.1, "model_keeps_the_order": true, "magnon_bandwidth_meV": 183, "fastest_magnon_speed_km_per_s": 61, "slowest_magnon_speed_km_per_s": 41, "mean_spins_by_hirshfeld_partitioning_μB": {"Co": 1.45}, "chief_couplings": [{"pair": "Co–Co", "distance_Å": 4.43, "neighbours": 2, "spins": "parallel", "J_meV": 17.0}, {"pair": "Co–Co", "distance_Å": 4.59, "neighbours": 1, "spins": "opposed", "J_meV": -6.7}, {"pair": "Co–Co", "distance_Å": 4.76, "neighbours": 2, "spins": "opposed", "J_meV": -8.4}, {"pair": "Co–Co", "distance_Å": 4.98, "neighbours": 1, "spins": "opposed", "J_meV": -3.4}, {"pair": "Co–Co", "distance_Å": 6.38, "neighbours": 2, "spins": "opposed", "J_meV": -3.2}, {"pair": "Co–Co", "distance_Å": 6.7, "neighbours": 2, "spins": "opposed", "J_meV": -3.0}]}, "ground_state": {"method": "r²SCAN", "program": "dft", "energy_above_hull_meV_per_atom": 116, "magnetic_order": "antiferromagnetic"}, "notes_on_the_results": {"notes": ["In this calculation it is a metal. The moment on La2 (0.13 μB) counts as induced, and not as a spin. Induced moments are by Hirshfeld's partitioning. The spins of Co are given the atoms' own moments, by Hirshfeld's partitioning, since the DFT code's figure for the moment that turns with each is much smaller, or of the other sign. The magnons depend on that choice, and are rough.", "All of one atom's couplings add up to: Co +96.9 meV. In such a sum each counts as positive where it favours this order. The model fades them out between 12 and 24 Å, and each sum is of the faded ones, though the chief couplings are given whole. In the model, parallel spins lie 48 meV per spin above this order, with the structure held.", "In the model this order is stable against every small turn, so no spiral, canting or other order lies lower.", "The magnons are from linear spin-wave theory without anisotropy. The higher magnons would be broadened by the electrons' spin flips.", "The response is on a k-mesh of 576 points, with a smearing of 0.1 eV.", "A metal's distant couplings converge slowly. In our test on 142 metals of up to 16 atoms, by the force theorem, a k-mesh 1.5 times as fine, with the couplings faded out by 36 Å, changed the mean-field temperature by a median 1%. It changed those stiffnesses and magnon speeds that we would give as values by a median 3%, and one in ten by over 14%, and it reversed the order's stability against small turns in 9 of the metals."]}, "run_times": {"this_property": ["r²SCAN single point (9 atoms, 72 k-points, spin-polarised, light settings): 42 s on 4 vCPUs (Intel Xeon).", "r²SCAN single point with exchange couplings (9 atoms, 576 k-points, spin-polarised): 19 min on 16 vCPUs (Intel Xeon).", "UppASD, classical Heisenberg Monte Carlo temperature scan with the model's ground state and spin waves (2 spins and 578 couplings per cell, supercells of some thousands of spins): 5.1 min on 2 vCPUs (AMD EPYC).", "Together these used 5.4 vCPU-hours."]}}